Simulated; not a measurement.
{"formula": "Cs3RbCl4", "space_group": "Cmmm", "property": "electric field gradients and quadrupole couplings", "method": {"name": "r²SCAN+rVV10", "program": "dft", "known_error": "In our tests on 74 crystals, 83 quadrupole couplings of various elements lay typically 10% from the measured ones, and within 25% four times in five, though small ones can be far off."}, "notes": ["The gradients are for atoms at rest. Vzz is the tensor's principal value of largest size. A coupling is the size of eQVzz/h, for the isotope's tabulated quadrupole moment Q (Stone, IAEA, INDC(NDS)-0833, 2021). A site's number counts its element's sites in the structure's order.", "The remaining notes are on the crystal's structure and ground state.", "The gap of a halide in r²SCAN+rVV10 is typically 25 to 35% too narrow, by our tests."], "caution": "Some of these results are doubtful; see the notes after them.", "structure": {"cell": {"a": 9.681, "b": 13.668, "c": 4.825}, "sites": [["Cs", "2a", 0, 0, 0], ["Cs", "4f", 0.25, 0.25, 0.5], ["Rb", "2b", 0.5, 0, 0], ["Cl", "4h", 0.2608, 0, 0.5], ["Cl", "4i", 0, 0.2558, 0]], "relaxed_in": "r²SCAN+rVV10", "starting_structure": "a calculated one from the Alexandria database"}, "values": {"sites": {"Cs1": {"Vzz_1e21_V_per_m2": -1.36, "asymmetry": 0.85, "isotope": "133Cs", "quadrupole_coupling_size_MHz": 0.113, "highest_NQR_line_MHz": 0.022}, "Cs2": {"Vzz_1e21_V_per_m2": -1.98, "asymmetry": 0.9, "isotope": "133Cs", "quadrupole_coupling_size_MHz": 0.164, "highest_NQR_line_MHz": 0.032}, "Rb": {"Vzz_1e21_V_per_m2": 0.61, "asymmetry": 0.75, "isotope": "87Rb", "quadrupole_coupling_size_MHz": 1.96, "highest_NQR_line_MHz": 1.07}, "Cl1": {"Vzz_1e21_V_per_m2": -0.81, "asymmetry": 0.08, "Vzz_axis": "along b (towards a neighbouring Cs)", "isotope": "35Cl", "quadrupole_coupling_size_MHz": 1.6, "highest_NQR_line_MHz": 0.803}, "Cl2": {"Vzz_1e21_V_per_m2": 0.81, "asymmetry": 0.05, "Vzz_axis": "along b (along its bonds to Cs and Rb)", "isotope": "35Cl", "quadrupole_coupling_size_MHz": 1.61, "highest_NQR_line_MHz": 0.805}}}, "ground_state": {"method": "r²SCAN+rVV10", "program": "dft", "energy_above_hull_meV_per_atom": 36, "magnetic_order": "none"}, "notes_on_the_results": {"notes": ["By Löwdin's projections, Cl1's p orbital along the axis of Vzz holds 1.85 electrons, and the two across it 1.87 each on average; Cl2's p orbital along the axis of Vzz holds 1.86 electrons, and the two across it 1.84 each on average. These counts move charge from anions to cations, so they compare only between sites with like neighbours, and to about 0.03 electron. In our tests an imbalance of under 0.2 electron followed the gradient poorly.", "Where the asymmetry is near 1, Vzz's sign and axis say little."]}, "run_times": {"this_property": ["r²SCAN+rVV10 single point with electric field gradients (8 atoms, 120 k-points): 7 s on 4 vCPUs (AMD EPYC).", "r²SCAN+rVV10 single point (8 atoms, 120 k-points): 8 s on 4 vCPUs (AMD EPYC).", "Together these used 60 vCPU-seconds."]}}